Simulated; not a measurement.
{"subject": "Diffusion of one S adatom on Rh(110)", "series": ["Adatoms on Rh(110), in which the adatom changes", "S adatoms on metals' fcc (110) faces, in which the substrate's metal changes"], "substrate": "The cell has Rh₈₄ and one adatom, in 10.69 × 11.34 Å at 90°, and is 23.5 Å high. It was cut from the fcc crystal (a = 3.780 Å in PBEsol), with close-packed rows along x, and its lowest 36 atoms are held. The clean slab was relaxed in each semilocal method, also from one random shake, which found nothing lower by over 0.02 eV. No other reconstruction was tried, whatever the real face does.", "method": {"PBEsol": "Plane-wave PAW in the DFT code, with a cutoff of 420 eV (the middle of a smooth one), 3 × 3 k-points centred on Γ, Gaussian smearing of 0.15 eV extrapolated to zero, and a dipole correction. Sites and saddles were run without spin, unless a test of each found a lower magnetic state. Each site and saddle is converged to 0.03 eV/Å on DFT's own forces, and each saddle's DFT curvature along its path is negative or nearly zero, unless a doubt says otherwise. Forces had an SCF tolerance of 1e-6 eV an atom, which is looser than the default. Each energy had the default, and the program's search for lower electronic states. In a magnetic slab that search keeps the order of the slab's moments.", "r²SCAN+rVV10": "Converged in the same way at its own lattice constant (+0.2%), with a cutoff of 450 eV. Its points began at PBEsol's, and it had no search of its own for other sites or paths.", "RPBE": "Converged in the same way at its own lattice constant (+1.9%), with a cutoff of 420 eV. Its points began at PBEsol's, and it had no search of its own for other sites or paths.", "search": "The learned potential PET-MAD-S v1.6.0 and then PET-OMAD-S v1.0.0, corrected to this case's 21 PBEsol points, proposed the structures. From 7 unlike places it found 2 sites and traced 3 paths between sites. Exchange with the surface's atoms isn't covered. Every energy here is DFT's, but which sites a saddle joins, and the stability of each point in other directions, rest on that corrected potential.", "left_out": "The energies have no zero-point or thermal part, and no spin–orbit coupling. The cell is neutral, and the surface has no defects but those named."}, "known_errors": ["Against 87 measured barriers on flat faces, mostly of metals, r²SCAN+rVV10's median error is 26% (0.08 eV), more often too high than too low, which misses our mark of 20%. Between cases that share an adatom or a substrate and differ by over 0.1 eV, it has the right order in 169 of 186 pairs, with a mean error of 47% of the mean difference. The measurements have errors too, and those of different laboratories sometimes differ severalfold. On the 67 that all three have, the median errors are 25% in r²SCAN+rVV10, 26% in PBEsol and 19% in RPBE.", "Against 26 measured adsorption energies of metal atoms, nearly all on metals, r²SCAN+rVV10's median error is 26% (0.53 eV; always guessing the measured median gives 15%), and it binds too strongly in 21. That misses our mark of 10%.", "A harder search from other starts, begun on another potential, was made for 24 random cases of this sort. It changed none of 31 barriers by over 0.03 eV, and 2 more had a value in only one of the searches. Rearranged structures are only met by chance, and it met one over 0.1 eV below the usual search's lowest in 1 of those cases. In one its lowest site was 1.6 eV (20%) higher.", "In 15 random cases on flat metals, two more layers with a finer k-mesh and more vacuum changed barriers by a mean of 0.01 eV (2% of their mean size) and at most 0.03 eV, and adsorption energies by a mean of 0.04 eV (1% or less of their mean size) and at most 0.14 eV. In 1 case the larger cell gave no barrier. In one more the two cells' lowest sites were unlike structures, 2.8 eV apart.", "In 11 random cases on flat metals, a wider cell changed barriers by a mean of 0.01 eV (3% of their mean size) and at most 0.07 eV, and adsorption energies by a mean of 0.04 eV (1% of their mean size) and at most 0.11 eV. In one more the two cells' lowest sites were unlike structures, 1.1 eV apart."], "meanings": "An adsorption energy is from the clean slab and the free atom, and is negative where the atom binds. A barrier for hopping is the highest saddle on the lowest route that was found from the adatom's lowest site to a copy of it, less that site's energy. A structure counts as rearranged, and not as a site, if an atom of the slab has left its place, or if the adatom lies over 2 Å below where it would touch the slab from above (by covalent radii).", "doubts": ["Some of these results are doubtful; see the notes after them."], "energies_eV": {"barrier for hopping, in the easiest direction": {"PBEsol": 0.44, "r²SCAN+rVV10": 0.414, "RPBE": 0.356}, "barrier for hopping, in any other direction": {"PBEsol": 0.765, "r²SCAN+rVV10": 0.655, "RPBE": 0.501}, "adsorption energy": {"PBEsol": -6.196, "r²SCAN+rVV10": -5.746, "RPBE": -4.992}}, "agreement_between_methods": ["The barrier for hopping spans 0.084 eV among these 3 methods, or 21% of their mean size.", "The adsorption energy spans 1.204 eV among these 3 methods, or 21% of their mean size.", "They agree on the sign of each energy that more than one of them gives."], "rates_per_second": {"about": "At 25, 100, 250 and 400 °C, for crossing one copy of that saddle from the site that its barrier counts from, by transition-state theory with no tunnelling or recrossing. Every method takes PBEsol's prefactors, which treat the adatom alone, on a held slab, as a quantum harmonic oscillator. The prefactors haven't been checked against measurements, and an error of 0.1 eV in a barrier changes a rate 49-fold at 25 °C and 5.6-fold at 400 °C.", "hopping, in the easiest direction": {"prefactor": "1.6e12, 1.6e12, 1.6e12, 1.6e12 (from vibrations of 3.1, 4.7 and 9.0 THz at the site, and 6.9 and 11.4 THz across the saddle)", "PBEsol": "5.7e4, 1.8e6, 9.4e7, 8.3e8", "r²SCAN+rVV10": "1.6e5, 4.1e6, 1.7e8, 1.3e9", "RPBE": "1.5e6, 2.5e7, 6.0e8, 3.5e9", "fastest_over_slowest": "26, 14, 6.4, 4.3"}, "hopping, in any other direction": {"prefactor": "1.4e12, 1.4e12, 1.4e12, 1.4e12 (from vibrations of 3.1, 4.7 and 9.0 THz at the site, and 8.5 and 10.5 THz across the saddle)", "PBEsol": "1.6e-1, 6.5e1, 6.1e4, 2.7e6", "r²SCAN+rVV10": "1.2e1, 2.0e3, 7.0e5, 1.8e7", "RPBE": "4.6e3, 2.4e5, 2.1e7, 2.6e8", "fastest_over_slowest": "2.9e4, 3.7e3, 3.5e2, 95"}}, "routes_in_PBEsol": {"barrier for hopping, in the easiest direction": "The route runs along the close-packed rows. On the corrected potential the route has 1 move, of 2.7 Å, and advances by (-2.7, 0.0) Å.", "barrier for hopping, in any other direction": "The route runs across the close-packed rows. On the corrected potential the route has 2 moves, of 2.0 and 2.0 Å, and advances by (0.0, 3.8) Å."}, "sites_and_saddles_in_PBEsol": {"lowest site": {"place": "a hollow of the trough", "nearest_neighbours_A": "1 Rh at 2.28, 4 Rh at 2.47", "height_over_the_clean_slab's_outermost_atom_A": 0.97, "most_displaced_atom_of_the_slab": "Rh, by 0.12 Å", "adatom's_Bader_charge_e": -0.37, "adatom's_Hirshfeld_moment_muB": 0.0, "change_in_the_work_function_eV": 0.06, "atoms_around_the_adatom_A": "S 0.00 0.00 0.00; Rh 0.00 0.00 -2.28; Rh -1.34 -1.85 -0.92; Rh 1.34 -1.85 -0.92; Rh -1.34 1.85 -0.92; Rh 1.34 1.85 -0.92; Rh 2.71 0.00 -2.18; Rh -2.71 0.00 -2.18"}, "saddle of the hop in the easiest direction": {"energy_over_the_lowest_site_eV": 0.44, "place": "a long bridge, in the trough", "nearest_neighbours_A": "2 Rh at 2.20, 1 Rh at 2.41, 1 Rh at 2.42", "height_over_the_clean_slab's_outermost_atom_A": 0.87, "most_displaced_atom_of_the_slab": "Rh, by 0.17 Å", "adatom's_Bader_charge_e": -0.29, "adatom's_Hirshfeld_moment_muB": 0.0, "change_in_the_work_function_eV": 0.03, "adatom's_rough_share_of_the_motion_along_the_path": 0.97, "atoms_around_the_adatom_A": "S 0.00 0.00 0.00; Rh 0.00 -2.05 -0.81; Rh 0.00 2.05 -0.81; Rh -1.35 0.00 -2.00; Rh 1.36 0.00 -2.00; Rh -2.72 -1.95 -0.85; Rh -2.72 1.95 -0.85; Rh 2.73 -1.95 -0.85; Rh 2.73 1.95 -0.85; Rh 0.00 -1.91 -3.44; Rh 0.00 1.91 -3.44"}, "saddle of the hop in another direction": {"energy_over_the_lowest_site_eV": 0.765, "place": "0.7 Å from a short bridge, on a row", "nearest_neighbours_A": "2 Rh at 2.17", "height_over_the_clean_slab's_outermost_atom_A": 1.59, "most_displaced_atom_of_the_slab": "Rh, by 0.11 Å", "adatom's_Bader_charge_e": -0.27, "adatom's_Hirshfeld_moment_muB": 0.0, "change_in_the_work_function_eV": 0.14, "adatom's_rough_share_of_the_motion_along_the_path": 0.98, "atoms_around_the_adatom_A": "S 0.00 0.00 0.00; Rh 1.42 -0.65 -1.52; Rh -1.42 -0.65 -1.52; Rh 0.00 1.23 -2.82; Rh -1.34 3.11 -1.59; Rh 1.34 3.11 -1.59; Rh 0.00 -2.57 -2.80; Rh -2.68 1.22 -2.79; Rh 2.68 1.22 -2.79"}}, "clean_surface": {"work_function_eV": {"PBEsol": 4.78, "r²SCAN+rVV10": 4.71, "RPBE": 4.5}, "top_layer's_d_band_centre_from_the_Fermi_level_eV": {"PBEsol": {"Rh": -1.75}}, "largest_Hirshfeld_moment_of_an_atom_muB": {"PBEsol": 0.0, "r²SCAN+rVV10": 0.97, "RPBE": 0.0}}, "free_atom": {"moment_muB": {"PBEsol": 2.0, "r²SCAN+rVV10": 2.0, "RPBE": 2.0}}, "notes_on_the_results": {"doubts": ["The clean slab is magnetic in r²SCAN+rVV10 (up to 0.97 μB on an atom), but not in PBEsol and RPBE. That magnetism may be an error of the functional, which its values then carry."]}, "run_times": ["r²SCAN+rVV10 relaxation of a bulk metal in the DFT code (1 atoms): 9 s on 8 vCPUs (AMD EPYC).", "r²SCAN+rVV10 relaxation of a clean slab (84 atoms): 2,043 s on 16 vCPUs (AMD EPYC).", "PBEsol relaxation of a bulk metal in the DFT code (1 atoms): 8 s on 8 vCPUs (AMD EPYC).", "PBEsol relaxation of a clean slab, 2 runs (84 atoms): 88 to 456 s each on 16 vCPUs (AMD EPYC).", "search for sites and paths on the learned potential PET-MAD-S v1.6.0 (85 atoms): 156 s on 8 vCPUs (AMD EPYC).", "PBEsol single points that steer the search in the DFT code, 3 runs (85 atoms): 9 to 17 s each on one H100.", "search for sites and paths on the learned potential PET-OMAD-S v1.0.0, corrected to the DFT points so far, 3 runs (85 atoms): 121 to 279 s each on 8 vCPUs (AMD EPYC, Intel Xeon).", "PBEsol points that settle a minimum, and its search for lower states, in the DFT code (85 atoms): 38 s on one H100.", "PBEsol points that settle a saddle, and its search for lower states, in the DFT code, 3 runs (85 atoms): 48 to 146 s each on one H100.", "PBEsol single point of a clean slab, with the search for lower states, in the DFT code (84 atoms): 378 s on 16 vCPUs (AMD EPYC).", "PBEsol states of a free atom in the DFT code (1 atoms): 37 s on 8 vCPUs (AMD EPYC).", "PBEsol single points for the adatom's vibrations in the DFT code, 3 runs (85 atoms): 21 to 27 s each on one H100.", "r²SCAN+rVV10 single point of a clean slab, with the search for lower states, in the DFT code (84 atoms): 506 s on 16 vCPUs (AMD EPYC).", "r²SCAN+rVV10 states of a free atom in the DFT code (1 atoms): 236 s on 8 vCPUs (AMD EPYC).", "r²SCAN+rVV10 points that settle a minimum, and its search for lower states, in the DFT code (85 atoms): 43 s on one H100.", "r²SCAN+rVV10 points that settle a saddle, and its search for lower states, in the DFT code, 2 runs (85 atoms): 45 to 52 s each on one H100.", "RPBE relaxation of a bulk metal in the DFT code (1 atoms): 8 s on 8 vCPUs (AMD EPYC).", "RPBE relaxation of a clean slab, 2 runs (84 atoms): 84 to 387 s each on 16 vCPUs (AMD EPYC).", "RPBE single point of a clean slab, with the search for lower states, in the DFT code (84 atoms): 395 s on 16 vCPUs (AMD EPYC).", "RPBE states of a free atom in the DFT code (1 atoms): 31 s on 8 vCPUs (AMD EPYC).", "RPBE points that settle a minimum, and its search for lower states, in the DFT code (85 atoms): 33 s on one H100.", "RPBE points that settle a saddle, and its search for lower states, in the DFT code, 2 runs (85 atoms): 38 to 51 s each on one H100."]}